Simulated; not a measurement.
{"material": "amorphous Si₅₇Mg₃₇Ge₆ oxide", "family": "silicate glasses and oxynitrides", "design": {"base": "Si", "second": "Mg", "second_percent": 37, "third": "Ge", "third_percent": 6, "fourth": null, "fourth_percent": 0, "nitrogen": 0}, "nominal_atomic_percent": {"Ge": 2.28, "Mg": 14.07, "O": 61.98, "Si": 21.67}, "method": "The learned potential PET-MAD-S 1.6 cooled 6 melts of about 100 atoms (starting temperature 3500 to 4000 K) at 76 to 89 K/ps, with its pressure corrected to DFT's, to 45% of their starting temperature, and then to 300 K in a few ps. r²SCAN+rVV10 then relaxed each glass's atoms and volume at 0 K. Springs kept the hot anions from pairing. So fast a quench leaves more disorder than a real glass has, and the composition may really crystallise or unmix. VASP then calculated the cells in r²SCAN+rVV10 at one k-point, without spin. A cell counts as relaxed if no force is over 0.15 eV/Å. A learned potential proposes how the ions follow a strain or a field, and directions in which it slides are pinned. That can leave one cell's modulus a fifth too high. The moduli are Voigt's averages, an upper bound. Neighbours are counted within 1.32 times the cation's usual distance to its three nearest anions, and their means are over the cations. The mean bond length averages each kind of bond's median. The formation energy is from the elements' crystals and molecules, whose runs had their own cutoff and k-meshes, with no correction. The electrons' responses are plain r²SCAN's. The spectrum is of independent electrons on a finer mesh, with the empty bands raised by HSE06's shift. Tauc's line is fitted where α is 30,000 to 200,000 per cm, and no gap is given where it ends well below the cells' lowest transitions. The index is at 633 nm, from ε∞ in a finite field, with that spectrum's dispersion.", "check_against_measurements": {"summary": "Against measurements on dense films and bulk glasses of oxides and oxynitrides, this method's mean error, and its root-mean-square error in a change, were: density 1% low and 5% (45 cases); Young's modulus 18% low and 21% (29 cases); index 1% high and 3% (34 cases); dielectric constant κ 3% low and 37% (76 cases); Tauc gap 13% low and 23% (31 cases, and 1 with no value). Over amorphous materials of all sorts, they were 1% high and 2% for 50 bond lengths, and 1% high and 13% for 53 coordination numbers. No formation energy or thermal conductivity was compared.", "properties": {"density": {"bar": "met", "least_change_taken_as_resolved": "12%"}, "Young's modulus": {"bar": "missed, with an error in a change of 21% (23% among films), against a bar of 11% and 64% for predicting no change", "least_change_taken_as_resolved": "26%"}, "refractive index": {"bar": "missed, with an error in a change of 4.1% among films, against a bar of 3.5% and 19% for predicting no change", "least_change_taken_as_resolved": "7%"}, "dielectric constant κ": {"bar": "missed, with an error in a change of 37% (45% among films), against a bar of 15% and 90% for predicting no change", "least_change_taken_as_resolved": "57%"}, "Tauc gap": {"bar": "missed, with an error in a change of 23%, against a bar of 9% and 39% for predicting no change", "least_change_taken_as_resolved": "26%"}, "mean bond length": {"bar": "missed, with an error in a change of 2.7% among films, against a bar of 2% and 22% for predicting no change", "least_change_taken_as_resolved": "4%"}, "mean coordination number": {"bar": "missed, with an error in a change of 13% (15% among films), against a bar of 10% and 69% for predicting no change", "least_change_taken_as_resolved": "17%"}}}, "density_g_per_cm3": {"mean": 2.762, "standard_error": 0.036, "cells": 6}, "youngs_modulus_gpa": {"mean": 81.295, "standard_error": 5.762, "cells": 6}, "refractive_index": {"mean": 1.575, "standard_error": 0.011, "cells": 4}, "static_dielectric_constant": {"mean": 6.422, "standard_error": 0.298, "cells": 4}, "tauc_gap_ev": {"mean": 5.672, "standard_error": 0.089, "cells": 4}, "mean_coordination": {"mean": 4.242, "standard_error": 0.036, "cells": 6}, "mean_bond_length_angstrom": {"mean": 1.794, "standard_error": 0.004, "cells": 6}, "formation_energy_ev_per_atom": {"mean": -2.876, "standard_error": 0.011, "cells": 6}, "reuss_lower_bound_on_youngs_modulus_gpa": 67.736, "neighbours": {"Ge": {"O": {"number": 4.143, "median_distance_angstrom": 1.758}}, "Mg": {"O": {"number": 4.619, "median_distance_angstrom": 2.026}}, "O": {"Ge": {"number": 0.157, "median_distance_angstrom": 1.758}, "Mg": {"number": 1.049, "median_distance_angstrom": 2.026}, "Si": {"number": 1.397, "median_distance_angstrom": 1.625}}, "Si": {"O": {"number": 4.008, "median_distance_angstrom": 1.625}}}, "spectrum": {"note": "Near and below the gap it includes the defect states that so fast a quench leaves.", "photon_energy_ev": [4.7, 5.2, 5.7, 6.2, 6.7, 7.2, 7.7, 8.2, 8.7], "epsilon_2": [0.0, 0.009, 0.021, 0.062, 0.156, 0.269, 0.482, 0.645, 0.81]}, "notes_on_the_results": {"remarks": ["HSE06's highest filled and lowest empty levels at Γ, which may be a defect's, lie 4.84, 4.97, 4.99, 5.69 eV apart in the cells. It puts the six levels on each side of the gap 1.18 eV further apart, on average, than r²SCAN does.", "Tauc's line is fitted to the cells' mean r²SCAN spectrum of independent electrons, raised by that much, where α is 30,000 to 200,000 cm⁻¹. α first reaches 10,000 cm⁻¹ at 6.20 eV and 100,000 cm⁻¹ at 7.70 eV.", "The cells' own indices are 1.601, 1.583, 1.548, 1.568, and those cells' mean density is 2.752 g/cm³."]}, "run_times": ["melt and quench on the learned potential PET-MAD-S 1.6 (with VASP's single points, to correct its pressure), 6 runs (97 to 100 atoms): 4,791 to 7,715 s each on 4 vCPUs (AMD EPYC).", "r²SCAN+rVV10 relaxation in VASP, 6 runs (97 to 100 atoms): 326 to 623 s each on 16 vCPUs (AMD EPYC, Intel Xeon).", "r²SCAN response to a field in VASP, 4 runs (100 atoms): 896 to 1,931 s each on 16 vCPUs (AMD EPYC).", "r²SCAN+rVV10 force constants in VASP, 4 runs (100 atoms): 839 to 1,338 s each on 16 vCPUs (AMD EPYC).", "r²SCAN+rVV10 elastic constants in VASP, 6 runs (97 to 100 atoms): 1,202 to 2,142 s each on 16 vCPUs (AMD EPYC, Intel Xeon).", "HSE06 levels in VASP, 4 runs (100 atoms): 109 to 216 s each on 16 vCPUs (AMD EPYC).", "r²SCAN optical spectrum in VASP, 4 runs (100 atoms): 380 to 571 s each on 16 vCPUs (AMD EPYC, Intel Xeon)."]}